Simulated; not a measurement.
{"formula": "Sn3GeS4", "space_group": "Pm", "property": "Bader charges", "method": {"name": "r²SCAN+rVV10, with Bader's analysis of the density", "program": "our DFT code", "known_error": "In our tests on over 100 crystals, our DFT code's and VASP's mean charges of an element differed by 0.01 e in the median, and by about 0.3 e at most, in perchlorates, where our DFT code's match a calculation with all the electrons."}, "notes": ["Sites are numbered by element in the order of the structure's list, and are given only where an element's atoms differ by 0.05 e or more.", "A Bader charge is not an oxidation state: in a salt it's usually smaller, and in an alloy it also counts how the atoms share the space.", "Our own script averages the atoms' charges, and gives any maximum of the density on a bond between two like atoms of a non-metal or metalloid to those atoms.", "The values leave out spin–orbit coupling."], "caution": "The crystal's structure or ground state is in some doubt; see the notes after the results.", "values": {"mean_charges_e": {"Sn": 1.02, "Ge": 0.83, "S": -0.98}, "charges_of_unlike_sites_e": {"S1": -0.91, "S2": -1.02, "S3": -1.0, "S4": -0.97}, "mean_basin_volumes_Å3": {"Sn": 22.4, "Ge": 18.9, "S": 25.8}}, "structure": {"cell": {"a": 4.446, "b": 3.87, "c": 11.003, "beta": 90.12}, "sites": [["Sn", "1a", 0, 0, 0], ["Sn", "1a", 0.2444, 0, 0.4868], ["Sn", "1b", 0.4963, 0.5, 0.7304], ["Ge", "1b", 0.7311, 0.5, 0.2333], ["S", "1a", 0.3857, 0, 0.2534], ["S", "1a", 0.8876, 0, 0.7606], ["S", "1b", 0.3904, 0.5, 0.9632], ["S", "1b", 0.8531, 0.5, 0.4478]], "relaxed_in": "r²SCAN+rVV10", "starting_structure": "a calculated one from the Open Quantum Materials Database"}, "ground_state": {"method": "r²SCAN+rVV10", "program": "our DFT code", "energy_above_hull_meV_per_atom": 15, "magnetic_order": "none"}, "notes_on_the_results": {"notes": ["The remaining notes are on the crystal's structure and ground state.", "At its size, the gap in r²SCAN+rVV10 is typically 20 to 40% too narrow, by our tests, and can be under half the real one."]}, "run_times": {"this_property": ["Our DFT code, r²SCAN+rVV10 single point with Bader charges (8 atoms, 196 k-points): 34 s on 4 vCPUs (AMD EPYC)."]}}